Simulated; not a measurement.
{"material": "amorphous SiO₂/largely crystalline HfO₂ with an oxide layer of 50% P and 50% W", "family": "dipole layers between amorphous silica and largely crystalline hafnia", "design": {"dopant": "W", "codopant": "P", "share": 50}, "added_cations_1e14_per_cm2": {"P": 3.63, "W": 3.63}, "method": "Learned potentials made this structure. NEP89 quenched the two films, and PET-MAD relaxed them, and then, with every mass set to 25 u, melted the middle of the stack at 5000 K, held it at 3200 K for 4.5 ps, cooled it to 1400 K in 9 ps and then to 100 K, and relaxed it. r²SCAN at 500 eV (PAW, Γ point, dipole correction) then relaxed it for up to 12 steps, towards 0.12 eV/Å. Atoms tagged 0 stayed where the potentials put them, and those tagged 2 moved as one body. The undoped stacks' and crystalline oxides' values were calculated beforehand in the DFT code, with the same PAW files. A threshold shift is the vacuum step of a blank, which is the same stack with a layer of HfO₂, less this stack's. In trials with P alone, no chain of bonds joined the silica to the hafnia in 3 of 16 cells. The shift of such a cell is that of two separate faces with the oxide between them, and not of a bonded gate stack.", "check_against_measurements": "This method missed its check: for six elements, differences between mean shifts were 0.32 V off, where 0.25 was allowed and predicting no change gives 0.44. That supports a large change's direction, and not its size. The other quantities are unchecked. No measured shift was compared for P. No measured shift was compared for W.", "limits": "There is no silicon channel, gate metal or fixed charge, and the layer was put at the interface by hand. The potentials have no explicit long-range electrostatics. PET-MAD's energies favour large dipoles more than r²SCAN's do, so it probably exaggerates differences between layers. The slab's free faces can set its gap. The melt's height is fixed by an assumed volume for each oxide, which the added thickness mostly repeats.", "note": "This is one small glass. Its step scatters from glass to glass by 0.6 to 1.2 V, depending on the layer, so only the mean of many is a prediction. A state's shares are as the DFT code divides it among the atoms, and another division would give other shares.", "zero_of_the_shifts": "The blank only adds HfO₂ to HfO₂, which should shift nothing, yet its vacuum step lies 0.26 ± 0.05 V from that of the stack with no layer, for an unknown cause. So the zero of these shifts is unsure by about that much, and those from the blank were mostly more negative than the measured ones.", "threshold_shift_of_all_cells_V": {"mean": -0.335, "standard_error": 0.097, "cells": 124, "mean_from_the_stack_with_no_layer": -0.058}, "r2SCAN": {"vacuum_step_hafnia_less_silica_eV": -1.677, "slab_gap_eV": 2.827, "highest_filled_state_shares": {"Si": 0.01, "O": 0.94, "Hf": 0.01, "P": 0.04, "W": 0.0}, "lowest_empty_state_shares": {"Si": 0.0, "O": 0.38, "Hf": 0.04, "P": 0.0, "W": 0.59}, "threshold_shift_V": -0.298, "largest_force_left_eV_per_angstrom": 0.067, "dopants": {"P": {"effective_coordination_number": 3.92, "oxygen_bond_angstrom": 1.538, "share_of_its_oxygens_on_Si": 0.13, "share_of_its_oxygens_on_Hf": 0.6}, "W": {"effective_coordination_number": 4.47, "oxygen_bond_angstrom": 1.839, "share_of_its_oxygens_on_Si": 0.0, "share_of_its_oxygens_on_Hf": 0.65}}, "Si_O_Si_bridges": 46, "oxygens_on_one_Si": 4, "O_O_bonds": 0}, "structure_from_the_learned_potentials": {"cell_angstrom": [10.5, 10.5, 31.0], "elements": "Si Si O O O Si O Si Si O O Si O O Si O O O O O O Si O O Si Si Si Si O O O Si O O O O Si O Si O O O O O Si O O O Si O O Si O Si O O Si O O O Si O Si O O O O O Si O Si O O O O Hf O Hf O Hf O O Hf O Hf Hf O O Hf O O O Hf O Hf O Hf O O O Hf O Hf O Hf Hf O Hf O O O O O O O O O O O O Hf O O O O Hf Hf O O Hf O O O Hf Hf Hf O Hf O O Hf O O O O P W O W O P O O O O O O O P O O O O O O O O O O P O O W W", "tags": "011011000100011110110110101111011001110111111100100100111010000011000100212111112222122221121212211111221112212111212121221212121222212221112211111111111111111111111111111111", "positions_angstrom": [[5.265, 9.789, 6.429], [7.571, 5.759, 9.439], [1.736, 6.124, 13.549], [4.364, 3.748, 6.834], [8.681, 5.326, 10.554], [1.379, 4.779, 12.783], [2.082, 4.79, 7.484], [4.171, 7.804, 8.442], [0.012, 1.104, 7.156], [4.556, 9.895, 11.437], [4.382, 6.175, 8.162], [0.307, 8.926, 6.164], [2.952, 1.602, 7.639], [9.918, 1.455, 13.441], [9.388, 8.448, 11.544], [8.108, 3.348, 13.383], [6.933, 5.507, 12.582], [5.263, 8.869, 7.806], [9.763, 3.074, 11.307], [9.306, 10.056, 11.765], [6.665, 4.502, 8.955], [4.163, 8.329, 11.537], [1.811, 2.936, 9.369], [0.81, 10.486, 6.268], [9.073, 0.09, 13.271], [8.231, 9.89, 6.401], [1.506, 7.692, 13.193], [6.757, 6.936, 11.878], [2.727, 3.897, 12.631], [1.377, 8.448, 14.577], [0.596, 0.721, 8.654], [6.833, 3.904, 12.57], [0.244, 3.927, 13.574], [3.448, 6.298, 5.793], [4.139, 8.991, 5.503], [8.04, 7.838, 12.213], [3.524, 0.599, 11.567], [6.799, 3.134, 11.112], [2.056, 1.378, 8.972], [2.787, 8.187, 12.331], [9.406, 8.193, 9.96], [9.454, 9.454, 14.295], [6.626, 6.784, 10.258], [5.338, 3.644, 13.201], [10.05, 4.479, 10.534], [4.253, 1.999, 11.559], [1.498, 8.148, 5.373], [10.365, 4.466, 8.961], [9.623, 2.946, 12.935], [6.758, 9.815, 5.742], [2.825, 8.132, 7.584], [5.796, 3.503, 9.866], [8.307, 6.558, 8.254], [2.994, 7.885, 5.976], [3.952, 7.885, 10.008], [2.565, 0.548, 10.264], [4.162, 3.524, 12.064], [8.932, 0.849, 6.793], [0.208, 7.835, 12.223], [9.318, 9.075, 5.475], [3.603, 5.219, 7.054], [0.397, 2.699, 7.045], [4.455, 2.186, 7.44], [5.073, 0.924, 6.603], [4.575, 4.283, 10.664], [0.79, 5.16, 11.313], [5.297, 2.321, 8.839], [10.45, 8.149, 7.583], [1.056, 3.74, 8.154], [5.344, 7.571, 12.321], [9.045, 8.014, 8.412], [8.076, 9.159, 7.834], [1.996, 5.716, 25.567], [2.256, 7.141, 21.264], [8.992, 5.716, 25.564], [10.489, 9.022, 15.872], [5.788, 7.896, 18.763], [3.678, 5.727, 21.335], [7.255, 8.685, 20.678], [9.044, 0.36, 18.575], [8.985, 2.906, 25.623], [1.991, 0.465, 25.573], [0.243, 1.757, 25.201], [0.247, 0.504, 23.618], [9.788, 3.521, 19.683], [8.998, 9.595, 24.104], [8.997, 0.467, 25.575], [0.242, 3.23, 23.815], [3.744, 7.005, 25.199], [9.671, 2.362, 21.244], [10.285, 7.804, 20.993], [5.493, 8.155, 25.626], [7.072, 5.735, 21.381], [5.489, 0.465, 25.56], [1.362, 8.626, 20.198], [7.252, 0.498, 23.617], [1.995, 4.343, 24.096], [5.391, 6.733, 21.516], [1.927, 4.741, 22.025], [3.71, 3.67, 20.491], [5.923, 2.901, 20.156], [1.211, 7.578, 18.464], [8.989, 4.341, 24.098], [7.23, 5.752, 23.617], [0.358, 6.021, 21.57], [3.78, 0.325, 21.51], [1.379, 3.037, 19.561], [5.487, 4.345, 24.1], [1.996, 2.908, 25.624], [9.019, 10.184, 22.028], [1.994, 8.158, 25.625], [9.922, 7.218, 16.544], [1.941, 9.859, 21.854], [7.356, 1.08, 19.798], [7.248, 8.476, 23.814], [7.715, 3.977, 19.729], [5.489, 5.713, 25.578], [5.46, 1.526, 21.509], [3.732, 0.496, 23.612], [5.146, 2.571, 18.434], [5.494, 9.587, 24.096], [5.486, 2.906, 25.624], [3.555, 6.136, 19.228], [3.745, 8.472, 23.806], [4.437, 0.443, 17.326], [3.739, 1.756, 25.193], [5.15, 2.353, 16.556], [3.741, 3.22, 23.799], [5.823, 4.243, 21.812], [7.243, 7.005, 25.201], [0.247, 8.476, 23.804], [0.248, 5.753, 23.612], [7.236, 3.226, 23.805], [0.184, 0.781, 21.604], [0.247, 7.009, 25.195], [1.995, 9.594, 24.098], [3.748, 5.749, 23.615], [7.079, 0.046, 21.479], [0.215, 5.397, 19.588], [2.831, 0.532, 13.1], [7.239, 1.759, 25.195], [8.999, 8.155, 25.627], [8.09, 8.938, 18.381], [5.3, 9.621, 22.002], [3.672, 1.855, 15.141], [3.708, 0.507, 14.405], [3.358, 9.543, 17.424], [7.495, 0.464, 13.517], [7.367, 4.929, 17.899], [9.189, 4.957, 17.697], [7.221, 8.076, 19.273], [4.336, 4.932, 16.825], [3.453, 9.821, 15.267], [5.163, 0.372, 13.811], [9.451, 2.258, 18.311], [6.642, 6.287, 17.008], [3.89, 7.801, 17.004], [1.658, 9.848, 17.057], [2.58, 2.609, 20.354], [3.218, 9.351, 19.247], [6.866, 3.623, 16.823], [9.568, 10.49, 16.798], [7.818, 6.629, 19.503], [0.154, 10.364, 19.769], [9.043, 5.045, 21.866], [5.795, 5.107, 19.058], [3.288, 1.357, 19.784], [6.527, 1.196, 15.705], [1.433, 5.261, 16.915], [6.51, 0.045, 14.652], [6.578, 9.188, 15.168], [2.124, 1.986, 21.733], [4.687, 6.293, 17.871], [0.296, 6.169, 17.77]]}, "structure_after_r2SCAN": {"cell_angstrom": [10.5, 10.5, 31.0], "elements": "Si Si O O O Si O Si Si O O Si O O Si O O O O O O Si O O Si Si Si Si O O O Si O O O O Si O Si O O O O O Si O O O Si O O Si O Si O O Si O O O Si O Si O O O O O Si O Si O O O O Hf O Hf O Hf O O Hf O Hf Hf O O Hf O O O Hf O Hf O Hf O O O Hf O Hf O Hf Hf O Hf O O O O O O O O O O O O Hf O O O O Hf Hf O O Hf O O O Hf Hf Hf O Hf O O Hf O O O O P W O W O P O O O O O O O P O O O O O O O O O O P O O W W", "tags": "011011000100011110110110101111011001110111111100100100111010000011000100212111112222122221121212211111221112212111212121221212121222212221112211111111111111111111111111111111", "positions_angstrom": [[5.265, 9.789, 6.429], [7.552, 5.772, 9.433], [1.528, 6.24, 13.587], [4.364, 3.748, 6.834], [8.655, 5.346, 10.553], [1.334, 4.873, 12.796], [2.082, 4.79, 7.484], [4.171, 7.804, 8.442], [0.012, 1.104, 7.156], [4.475, 9.929, 11.527], [4.382, 6.175, 8.162], [0.307, 8.926, 6.164], [2.952, 1.602, 7.639], [9.826, 1.477, 13.431], [9.23, 8.545, 11.547], [8.116, 3.448, 13.362], [6.834, 5.511, 12.523], [5.263, 8.869, 7.806], [9.766, 3.101, 11.299], [8.987, 10.136, 11.797], [6.665, 4.502, 8.955], [4.065, 8.363, 11.547], [1.812, 2.936, 9.369], [0.81, 10.486, 6.268], [8.848, 0.194, 13.309], [8.231, 9.89, 6.401], [1.363, 7.809, 13.195], [6.654, 6.943, 11.839], [2.757, 4.119, 12.662], [1.195, 8.584, 14.571], [0.596, 0.721, 8.654], [6.804, 3.909, 12.557], [0.265, 3.922, 13.563], [3.448, 6.298, 5.793], [4.139, 8.991, 5.503], [7.93, 7.837, 12.21], [3.428, 0.629, 11.608], [6.777, 3.102, 11.115], [2.056, 1.378, 8.972], [2.677, 8.216, 12.327], [9.326, 8.26, 9.97], [9.2, 9.536, 14.325], [6.577, 6.8, 10.216], [5.321, 3.634, 13.205], [10.032, 4.511, 10.528], [4.102, 2.055, 11.6], [1.498, 8.148, 5.373], [10.365, 4.466, 8.961], [9.613, 2.982, 12.924], [6.758, 9.815, 5.742], [2.825, 8.132, 7.584], [5.796, 3.501, 9.864], [8.307, 6.558, 8.254], [2.994, 7.885, 5.976], [3.911, 7.946, 10.002], [2.533, 0.539, 10.269], [4.132, 3.587, 12.074], [8.932, 0.849, 6.793], [0.087, 8.017, 12.22], [9.318, 9.075, 5.475], [3.603, 5.219, 7.054], [0.397, 2.699, 7.045], [4.455, 2.186, 7.44], [5.073, 0.924, 6.603], [4.582, 4.293, 10.659], [0.749, 5.221, 11.317], [5.297, 2.321, 8.839], [10.45, 8.149, 7.583], [1.056, 3.74, 8.154], [5.239, 7.562, 12.296], [9.045, 8.014, 8.412], [8.076, 9.159, 7.834], [1.668, 5.889, 25.688], [1.955, 7.27, 21.323], [8.663, 5.889, 25.685], [10.273, 9.098, 15.868], [5.417, 7.973, 18.88], [3.356, 5.849, 21.422], [6.896, 8.819, 20.769], [8.754, 0.443, 18.62], [8.657, 3.079, 25.744], [1.662, 0.638, 25.694], [-0.086, 1.93, 25.322], [-0.082, 0.677, 23.738], [9.513, 3.612, 19.735], [8.67, 9.768, 24.225], [8.668, 0.64, 25.696], [-0.086, 3.403, 23.936], [3.416, 7.178, 25.32], [9.399, 2.511, 21.331], [9.989, 7.957, 21.094], [5.165, 8.328, 25.747], [6.752, 5.884, 21.491], [5.161, 0.638, 25.681], [1.075, 8.765, 20.285], [6.923, 0.671, 23.738], [1.666, 4.516, 24.217], [5.056, 6.856, 21.627], [1.606, 4.892, 22.138], [3.403, 3.784, 20.6], [5.655, 3.024, 20.25], [0.85, 7.726, 18.557], [8.661, 4.514, 24.218], [6.901, 5.925, 23.738], [0.028, 6.169, 21.674], [3.471, 0.496, 21.654], [1.092, 3.164, 19.637], [5.158, 4.518, 24.221], [1.668, 3.08, 25.745], [8.694, 10.329, 22.144], [1.666, 8.331, 25.746], [9.687, 7.302, 16.56], [1.626, 10.004, 21.958], [7.072, 1.22, 19.932], [6.92, 8.649, 23.935], [7.448, 4.127, 19.834], [5.161, 5.886, 25.699], [5.158, 1.67, 21.614], [3.403, 0.669, 23.733], [4.836, 2.676, 18.556], [5.166, 9.76, 24.217], [5.158, 3.079, 25.745], [3.226, 6.216, 19.285], [3.416, 8.645, 23.928], [4.098, 0.618, 17.382], [3.41, 1.929, 25.314], [4.753, 2.628, 16.667], [3.412, 3.393, 23.92], [5.537, 4.375, 21.913], [6.915, 7.178, 25.322], [-0.082, 8.649, 23.925], [-0.08, 5.926, 23.733], [6.908, 3.399, 23.926], [-0.137, 0.904, 21.708], [-0.082, 7.182, 25.316], [1.667, 9.766, 24.219], [3.42, 5.922, 23.736], [6.76, 0.179, 21.586], [-0.111, 5.528, 19.695], [2.679, 0.571, 13.116], [6.911, 1.932, 25.316], [8.67, 8.328, 25.748], [7.687, 9.088, 18.462], [4.968, 9.774, 22.126], [3.394, 1.948, 15.163], [3.521, 0.6, 14.444], [3.11, 9.651, 17.426], [7.335, 0.721, 13.668], [7.077, 5.091, 18.037], [8.902, 5.094, 17.778], [6.851, 8.207, 19.365], [4.065, 4.913, 16.934], [3.306, 9.891, 15.293], [4.99, 0.516, 13.877], [9.13, 2.351, 18.376], [6.29, 6.395, 17.102], [3.617, 7.844, 17.035], [1.427, 9.939, 17.014], [2.27, 2.73, 20.462], [2.889, 9.437, 19.231], [6.581, 3.759, 17.017], [9.37, 10.518, 16.895], [7.5, 6.78, 19.585], [-0.168, 10.491, 19.864], [8.711, 5.212, 22.006], [5.495, 5.226, 19.174], [2.958, 1.461, 19.908], [6.195, 1.588, 15.735], [1.194, 5.378, 17.071], [6.312, 0.36, 14.794], [6.438, 9.565, 15.446], [1.796, 2.141, 21.845], [4.363, 6.361, 17.934], [0.001, 6.286, 17.855]]}, "run_times": ["melt and quench of 2 cells with the learned potential PET-MAD, 64 runs (174 atoms): 2,220 to 6,675 s each on 4 vCPUs (AMD EPYC, Intel Xeon).", "r²SCAN relaxation, 128 runs (174 atoms): 137 to 687 s each on 16 vCPUs (AMD EPYC, Intel Xeon).", "HSE06 single point, 4 runs (174 atoms): 412 to 804 s each on 16 vCPUs (AMD EPYC, Intel Xeon)."]}